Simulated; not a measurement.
{"formula": "YMo2F11", "space_group": "Ibam", "property": "band gap", "method": {"name": "HSE06, without phonons or spin–orbit coupling", "program": "dft", "known_error": "In our one test on a magnet of a 4d or 5d metal HSE06's gap was about 2 eV wider than the measured one, and in 44 magnetic insulators of 3d metals it missed by 0.7 eV on average."}, "notes": ["Excitations within a partly filled d shell can absorb light far below this gap.", "An atomic sphere holds only a third to three quarters of a 4d or 5d ion's spin.", "Coordinates of k are in the reciprocal axes of the conventional cell.", "The remaining notes are on the crystal's structure and ground state.", "The gap in r²SCAN+U may be too narrow, but a U on Mo or W can also open a gap in a crystal that is really a metal.", "r²SCAN+U can choose the wrong magnetic order, or give one to a crystal that really has none."], "values": {"band_gap_eV": 2.86, "gap_type": "indirect, but nearly direct", "valence_top_at": "zone-boundary point k = (0.5, 0, 0.5)", "conduction_bottom_at": "zone-boundary point k = (0, 0, 1)", "least_direct_gap_eV": 2.88, "least_direct_gap_at": "zone-boundary point k = (0, 0, 1)", "sizes_of_the_largest_moments_within_atomic_spheres_μB": {"Mo": 1.14}}, "structure": {"cell": {"a": 7.542, "b": 9.705, "c": 10.578}, "sites": [["Y", "4a", 0, 0, 0.25], ["Mo", "8j", 0.1392, 0.3193, 0], ["F", "4d", 0.5, 0, 0], ["F", "8j", 0.1325, 0.7164, 0], ["F", "16k", 0.0959, 0.185, 0.1395], ["F", "16k", 0.2341, 0.0708, 0.3691]], "relaxed_in": "r²SCAN+U (U = 2.7 eV on Mo)", "starting_structure": "a calculated one from the Alexandria database"}, "ground_state": {"method": "r²SCAN+U", "program": "dft", "energy_above_hull_meV_per_atom": 6, "band_gap_eV": 2.58, "magnetic_order": "antiferromagnetic"}, "run_times": {"this_property": ["HSE06 single point with band energies, 2 runs (28 atoms, 3×3×3 k-mesh, bands at 7 k-points, spin-polarised): 2.1 to 2.3 min each on 16 vCPUs (AMD EPYC).", "PBEsol+U single point, 2 runs (28 atoms, 2×2×2 k-mesh, spin-polarised): 13 to 17 s each on 4 vCPUs (AMD EPYC).", "PBEsol+U search for the lowest filling of the orbitals (28 atoms, 2×2×2 k-mesh, spin-polarised, light settings): 2.3 min on 4 vCPUs (AMD EPYC).", "Together these used 83 vCPU-minutes."]}}